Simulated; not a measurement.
{"fragment": "cyclo[CH(CH2CH3)CH2CH2CH2CH2]", "formula": "C7H14", "face": "IrSi(011)", "about": "Part of a network of reactions for the thermal atomic layer deposition of IrSi on itself. The slab was cut from the crystal at rev-vdW-DF2's lattice (a = 5.556, b = 3.295, c = 6.265 Å), and is 7.4 Å thick, with its lowest 50% of atoms held and Si outermost. In rev-vdW-DF2 it had the lowest surface energy, by only 1 to 3%, of 38 endings of 9 low-index faces that aren't polar, each in its smallest cell, at chemical potentials midway between those of the film's equilibria with its two neighbouring solids. In rev-vdW-DF2's tests of this slab with Cl, CO and an adatom, a finer k-mesh than the energies' moved an energy of adsorption by up to 0.03 eV (1.6%), and more held layers by 0.07 eV (4.1%), where the percentages are of those energies' mean size.", "method": "Plane-wave PAW DFT. rev-vdW-DF2 made the structures and vibrations, from starts that learned potentials proposed, and r²SCAN+rVV10, optB88-vdW and RPBE are single points on those structures. optB88-vdW is close kin to rev-vdW-DF2, so their agreement shows little, and RPBE has no dispersion, so it binds large fragments too weakly. A star marks what is adsorbed. Each fragment is alone in its cell on a clean face, where a film that grows is crowded and rough. Energies are electronic, with no zero-point energy unless they say so. The slab is Ir48Si48, with its lowest 48 atoms held, in a cell of 1.57 nm² by 25 Å, with a dipole correction. Its k-mesh is 2×2 shifted for structures and 2×2 shifted for energies, which are extrapolated from a Gaussian smearing of 0.2 eV. Each energy had a search for lower electronic states. rev-vdW-DF2's also tested for a magnet, and the other methods have spin only where it found one. Free molecules and solids were relaxed in rev-vdW-DF2 too, in cells and meshes of their own, and each method has one cutoff for them and the slab. Atoms count as bonded within 1.22 times the sum of their covalent radii plus 0.1 Å, and hollows of different stacking aren't told apart. Wavenumbers are with the slab held still, so by the reduced mass the stretch of a bond to one of its atoms is too low, by up to about half where that atom is much the lighter.", "search": "The learned potential PET-MAD relaxed 112 starts, which were made by docking it at random sites. It then tried 96 changes to the lowest. Another learned potential relaxed 144 more starts. DFT relaxed 5 of the proposed structures.", "known_errors": ["Against 9 binding energies of H, O and small molecules on Ru, Rh and Ir, derived from measurements, the mean absolute error was 0.33 eV (29% of the mean size) in rev-vdW-DF2, 0.49 (43%) in r²SCAN+rVV10, 0.33 (29%) in optB88-vdW and 0.29 (25%) in RPBE. In rev-vdW-DF2, all of them were too strong. RPBE's error is mostly that of NH₃ and two alkanes, which it binds too weakly or not at all. In rev-vdW-DF2, 7 differences between them of over 0.2 eV (0.61 on average) were 25% off, and 100% had the right sign. So rev-vdW-DF2 missed our pass mark (0.2 eV and 25%, with differences under 50% off and 85% right in sign). Trends between faces are barely tested. No measured case had a halogen, a precursor or a large ligand, or was on Mo or a compound.", "A random 75 early fragments were searched again, about three times as hard and from another seed. In rev-vdW-DF2 that found a state over 0.1 eV lower (3% of a mean formation energy) in 6 of them, by at most 0.8 eV. The larger ones among them had had about 50 to 65 starts on PET-MAD, where later ones have 112."], "adsorption_energy_eV": {"reaction": "cyclo[CH(CH2CH3)CH2CH2CH2CH2](g) → cyclo[CH(CH2CH3)CH2CH2CH2CH2]*", "rev-vdW-DF2": -0.67, "r²SCAN+rVV10": -0.76, "optB88-vdW": -0.8, "RPBE": 0.38, "range": "1.18 eV, 181% of their mean size (0.13 eV without RPBE)", "signs": "differ, but only by RPBE's"}, "formation_energy_eV": {"reaction": "7 CH4(g) → cyclo[CH(CH2CH3)CH2CH2CH2CH2]* + 7 H2(g)", "rev-vdW-DF2": 3.96, "r²SCAN+rVV10": 4.51, "optB88-vdW": 3.85, "RPBE": 6.05, "range": "2.20 eV, 48% of their mean size (0.66 eV without RPBE)", "signs": "agree"}, "desorption": {"about": "Whole, by detailed balance with an ideal gas, assuming that every collision sticks with no barrier, on 15 sites a nm². It may react sooner. The adsorbate's atoms vibrate harmonically on a rigid slab, with imaginary modes and those under 50 cm⁻¹ raised to that, which understates the entropy of what is loosely bound.", "°C": [200, 300, 400], "rev-vdW-DF2_zero_point_change_on_adsorbing_eV": -0.03, "free_energy_of_adsorption_at_10_Pa_eV": {"rev-vdW-DF2": [0.57, 0.83, 1.08], "r²SCAN+rVV10": [0.49, 0.74, 1.0], "optB88-vdW": [0.45, 0.7, 0.96]}, "log10_rate_constant_per_s": {"rev-vdW-DF2": [10.0, 11.2, 11.9], "r²SCAN+rVV10": [9.1, 10.4, 11.3], "optB88-vdW": [8.7, 10.1, 11.0], "range": [1.3, 1.1, 0.9]}, "unbound_at_this_structure_or_too_weakly_bound_for_a_rate_in": ["RPBE"]}, "in_rev-vdW-DF2": {"bonded": "no bond to the slab", "bonds_to_the_slab_Å": "none, and the nearest contact is 2.41 Å", "own_bonds_Å": {"C1–C5": 1.53, "C5–C8": 1.53, "C8–C10": 1.54, "C10–C13": 1.53, "C13–C16": 1.54, "C8–C19": 1.54, "C16–C19": 1.55}, "bader_charge_e": -0.03, "bader_charges_e": {"C1": 0.02, "C5": 0.06, "C8": 0.04, "C10": 0.03, "C13": 0.03, "C16": 0.04, "C19": 0.02}, "work_function_eV": {"clean": 4.95, "with_it": 4.7}, "largest_move_of_a_slab_atom_Å": 0.02, "wavenumbers_cm-1": "34 40 49 63 72 81 105 141 203 215 246 387 411 535 594 730 751 802 843 883 900 925 932 963 1000 1015 1031 1077 1121 1149 1163 1173 1217 1226 1243 1256 1268 1286 1291 1312 1322 1360 1411 1422 1425 1427 1438 1445 1450 2646 2800 2869 2884 2903 2918 2925 2935 2949 2951 2971 2986 2987 3001", "poses_and_their_eV_above_it_on_the_structures_mesh": [["no bond to the slab", 0.0], ["no bond to the slab", 0.02], ["no bond to the slab", 0.05]], "structure_Å": "C1 0.00 0.00 3.03; H2 0.71 0.77 3.38; H3 -0.98 0.22 3.48; H4 -0.10 0.11 1.94; C5 0.48 -1.41 3.39; H6 1.50 -1.56 3.01; H7 0.55 -1.51 4.49; C8 -0.42 -2.52 2.85; H9 -0.42 -2.43 1.73; C10 -1.89 -2.48 3.30; H11 -2.47 -1.71 2.78; H12 -1.94 -2.26 4.38; C13 -2.38 -3.90 3.02; H14 -3.32 -4.15 3.53; H15 -2.57 -4.02 1.93; C16 -1.21 -4.80 3.43; H17 -1.30 -5.08 4.50; H18 -1.18 -5.74 2.86; C19 0.06 -3.94 3.22; H20 0.69 -3.92 4.13; H21 0.72 -4.36 2.43"}, "run_times": ["a search for a fragment's poses with the learned potential PET-MAD (117 atoms): 1,143 s on 16 vCPUs (Intel Xeon).", "relaxations with a learned potential, and not DFT (117 atoms): 40 s on one shared H100.", "rev-vdW-DF2 relaxation of a slab, 6 runs (96 to 117 atoms): 55 to 491 s each on 16 vCPUs (AMD EPYC, Intel Xeon).", "rev-vdW-DF2 single point on a slab, with a search for lower electronic states, 3 runs (96 to 117 atoms): 29 to 1,254 s each on 16 vCPUs (AMD EPYC, Intel Xeon).", "r²SCAN+rVV10 single point on a slab, with a search for lower electronic states, 2 runs (96 to 117 atoms): 116 to 156 s each on 16 vCPUs (AMD EPYC).", "optB88-vdW single point on a slab, with a search for lower electronic states, 2 runs (96 to 117 atoms): 31 to 127 s each on 16 vCPUs (AMD EPYC, Intel Xeon).", "RPBE single point on a slab, with a search for lower electronic states, 2 runs (96 to 117 atoms): 21 to 41 s each on 16 vCPUs (AMD EPYC).", "rev-vdW-DF2 force constants of an adsorbate by finite differences in the DFT code, 4 runs (117 atoms): 1,936 to 3,049 s each on 16 vCPUs (Intel Xeon)."]}